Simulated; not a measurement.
{"formula": "AgNbTeO6", "space_group": "P-31c", "property": "refractive index and optical absorption", "method": {"name": "r²SCAN by independent particles, moved to HSE06's gap, without excitons, local fields, phonons or spin–orbit coupling", "program": "dft", "known_error": "In our tests on 54 crystals with direct gaps over 1.2 eV, it missed the refractive index measured below the gap by 3% on average, while Abbe numbers were about a quarter too high, and absorption near the edge was often only half the measured."}, "notes": ["The onsets share the error of HSE06's gap. In our tests on 25 oxides of early transition metals to which it gave 2 to 4 eV, HSE06 missed the measured gap, mostly an edge of absorption, by 0.4 eV on average, and was usually too wide.", "The remaining notes are on the crystal's structure and ground state.", "r²SCAN puts Cu's and Ag's filled d levels too high, so such a compound's gap is typically 0.8 to 1.5 eV too narrow, and can close."], "caution": "Some of these results are doubtful; see the notes after them.", "structure": {"cell": {"a": 5.298, "c": 10.131}, "sites": [["Ag", "2b", 0, 0, 0], ["Nb", "2c", "1/3", "2/3", 0.25], ["Te", "2d", "2/3", "1/3", 0.25], ["O", "12i", 0.0096, 0.3876, 0.6441]], "relaxed_in": "r²SCAN", "starting_structure": "a calculated one from the Alexandria database"}, "values": {"refractive_index_at_long_wavelengths": 2.11, "electronic_permittivity": 4.44, "refractive_index_at_589_nm": 2.24, "refractive_index_at_589_nm_by_polarisation": {"across c": 2.31, "along c": 2.09}, "birefringence_at_long_wavelengths": 0.152, "birefringence_at_589_nm": 0.219, "abbe_number": null, "onset_of_direct_absorption_at_1_per_μm_eV": 2.23, "onset_above_band_gap_eV": 0.21, "onset_of_direct_absorption_at_10_per_μm_eV": 3.88, "direct_absorption_at_589_nm_per_μm": 0, "efficiency_of_an_ideal_solar_cell_0.5_μm_thick_by_direct_absorption_percent": 14.5}, "ground_state": {"method": "r²SCAN", "program": "dft", "energy_above_hull_meV_per_atom": 37, "magnetic_order": "none"}, "notes_on_the_results": {"notes": ["Every transition is moved up by 1.16 eV, which makes the least direct gap 2.18 eV, as in HSE06. The band gap in HSE06 is 2.02 eV, and without phonons nothing is absorbed between the two.", "The transition across r²SCAN's least direct gap, at Γ, is weak: its Kane energy 2|p|²/m is 0.19 eV, as a mean over polarisations (0.28 across c and 0.00 along c). That is summed over the 2 transitions within about 0.03 eV of the lowest. The first transition at that point whose mean Kane energy is 1 eV or more lies 2.98 eV higher.", "Some polarisation reaches 1 per μm at 2.21 eV, and at 2.75 eV all of them do, a spread of 0.54 eV. By axis, it is first reached at 2.21 eV across c and 2.75 eV along c.", "Up to 9 eV, the mean ε₂, smoothed, has peaks of 1.0 at 3.4 eV, 2.4 at 4.3 eV, 3.7 at 5.4 eV and 4.5 at 6.4 eV.", "The mean index rises by 0.0740 from 656 to 486 nm, for an Abbe number of 16.7, which doesn't count, since the crystal absorbs at or near those wavelengths.", "Sunlight (AM1.5G) offers 14.2 mA/cm² above the band gap of 2.02 eV, of which a film 500 nm thick on a mirror, with no reflection at its front, absorbs 9.2 by direct transitions. With only the radiative loss of a perfect absorber with that gap, a film's efficiency would be 14.5%. That is as uncertain as the absorption near the edge.", "The shift exceeds the gap that it corrects, so the strength of the absorption near the edge is uncertain. If p, d or f levels of Te form a band edge, spin–orbit coupling mixes them, which can brighten a weak or forbidden transition, though not one that parity forbids, and can shrink the spread between polarisations."]}, "run_times": {"this_property": ["HSE06 single point with band energies (18 atoms, 75 k-points, bands at 3 k-points): 46 s on 16 vCPUs (AMD EPYC).", "r²SCAN single point with independent-particle optics, 2 runs (18 atoms, 196 k-points): 22 s (1 k-point for the optics, 34 empty bands) and 8.6 min (64 empty bands) on 4 vCPUs (AMD EPYC).", "Together these used 48 vCPU-minutes."]}}